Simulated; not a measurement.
{"formula": "CoPO4", "space_group": "Pna2_1", "property": "magnetic ground state among collinear orders", "method": {"name": "r²SCAN+U (U = 2.3 eV on Co)", "program": "dft", "known_error": "On oxides and halides with a U in our tests, it told rightly whether a magnet has a net moment or is an antiferromagnet in 158 of 184, missed measured ordered moments by 0.3 μB on average, and gave an order to 10 of 11 that really have none. Its competing phases and elements may have used any of our builds. Put on one zero, their energies agreed within 0.13 meV per atom in nine of ten, but about one magnetic run in fifty ended in another state."}, "notes": ["The moments are spins alone, and a site's is that within a sphere whose radius is about 0.4 of its atom's shortest bond.", "A label such as O1 counts that element's sites, in the structure's order.", "In our tests on oxides, the gap in r²SCAN with a U missed measured ones by 0.5 eV on average, and was about as often too wide as too narrow."], "caution": "Some of these results are doubtful; see the notes after them.", "values": {"magnetic_order": "antiferromagnetic", "kind_of_order_is_decided_in_this_method": true, "net_moment_μB_per_formula_unit": 0.0, "site_moments_μB": {"Co": [2.89, -2.89], "O1": [0.14, -0.14], "O2": [0.1, -0.1], "O3": [0.12, -0.12], "O4": [0.14, -0.14]}, "list_of_orders": [{"order": "the ground state's order (spins opposed in all of the Co–Co pairs at 4.41 Å and none at 5.21 Å)", "energy_meV_per_magnetic_atom": -22}, {"order": "spins opposed in all of the Co–Co pairs at 4.41 Å and half at 5.21 Å", "energy_meV_per_magnetic_atom": -19.3}, {"order": "spins opposed in all of the Co–Co pairs at 4.41 Å and all at 5.21 Å", "energy_meV_per_magnetic_atom": -16.0}, {"order": "spins opposed in half of the Co–Co pairs at 4.41 Å and half at 5.21 Å", "energy_meV_per_magnetic_atom": -15.1}, {"order": "parallel spins", "energy_meV_per_magnetic_atom": 0}]}, "structure": {"cell": {"a": 10.265, "b": 7.565, "c": 5.016}, "sites": [["Co", "4a", 0.1055, 0.1926, 0], ["P", "4a", 0.172, 0.9646, 0.4915], ["O", "4a", 0.0715, 0.8164, 0.5468], ["O", "4a", 0.1363, 0.1337, 0.6427], ["O", "4a", 0.176, 0.0043, 0.1919], ["O", "4a", 0.1934, 0.3963, 0.0791]], "relaxed_in": "r²SCAN+U (U = 2.3 eV on Co)", "starting_structure": "a calculated one from the Materials Project"}, "ground_state": {"method": "r²SCAN+U", "program": "dft", "energy_above_hull_meV_per_atom": 69}, "notes_on_the_results": {"notes": ["By their coarse meshes of k-points, the list's energies can be several meV off.", "Another structure of this formula, one from the Materials Project in space group Cmcm, lies 54 meV per atom below the crystal.", "Another structure of this formula, one from the Materials Project in space group Pnma, lies 47 meV per atom below the crystal.", "Spins are opposed in all of the Co–Co pairs at 4.41 Å and in none at 5.02 Å. The spins form alternating (001) layers, 2.5 Å apart.", "This is the lowest state found from 13 collinear starts. The list's distances and energies, per Co, are from rougher runs with fewer k-points, on the structure relaxed from parallel spins. With the full k-points, and relaxed only where that promised a gain, this state lies 22 meV per Co below parallel spins. Relaxing this order promised next to no gain, so its structure is the one to which the parallel start relaxed. The list leaves out further states, from −14.2 up.", "The electrons with a U may settle in several states, and this is the lowest that a search found in this cell."]}}